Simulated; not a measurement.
{"formula": "Ag0.875Cu0.125InSe2", "space_group": "I-42d", "property": "random alloy", "of": {"alloy": "Ag1-xCuxInSe2", "x": 0.125}, "method": {"name": "r²SCAN+rVV10 on a special quasirandom cell of 96 atoms, at 0 K and without the entropy of mixing; the gap is HSE06's without spin–orbit coupling, self-consistent on one k-point, plus what a dense mesh adds in the end members, and with degenerate band edges averaged", "program": "The DFT code, and icet 4.0 for the arrangement", "known_error": "In our tests on 14 alloys of tetrahedral semiconductors, the gap (with spin–orbit coupling, where that was calculated) was on average 0.2 eV narrower than the measured one (mostly at low temperature); and six alloys' interaction parameters lay on average 0.03 eV from those fitted to phase diagrams, usually above."}, "notes": ["The gap with spin–orbit coupling is HSE06's, less the 0.04 eV that the coupling takes from the end members' gaps in r²SCAN+rVV10, in proportion.", "In our tests two codes' mixing energies differed by up to 1.3 meV per atom, which here would be 0.05 eV in the interaction parameter.", "The cell holds only 3 Cu atoms, so it is a rough stand-in for a random alloy, above all for the bowing.", "The distances are means over each shared site's 4 nearest atoms.", "The formation energy is relative to fcc Ag, fcc Cu, fcc In and trigonal Se."], "values": {"band_gap_eV": 0.89, "band_gap_with_spin_orbit_eV": 0.85, "gap_type": "direct", "valence_top_at": "Γ", "conduction_bottom_at": "Γ", "bowing_at_this_x_eV": 0.18, "end_members_gaps_in_this_structure_eV": {"AgInSe2": 0.93, "CuInSe2": 0.78}, "mixing_energy_meV_per_atom": 2.6, "interaction_parameter_eV_per_shared_site": 0.094, "formation_energy_eV_per_atom": -0.501, "density_g_per_cm3": 5.74, "volume_Å3_per_atom": 27.13, "volume_above_vegards_law_percent": -0.1, "mean_nearest_neighbour_distances_Å": {"Ag–Se": 2.63, "Cu–Se": 2.43}}, "structure": {"cell": {"a": 6.056, "c": 11.834}, "sites": [[{"Ag": 0.875, "Cu": 0.125}, "4a", 0, 0, 0], ["In", "4b", 0, 0, 0.5], ["Se", "8d", 0.2508, 0.25, 0.125]], "relaxed_in": "r²SCAN+rVV10", "starting_structure": "one between the relaxed AgInSe2 and CuInSe2, both begun in the structure of AgInSe2, which is a measured one from the Crystallography Open Database"}, "ground_state": {"method": "r²SCAN+rVV10", "program": "dft", "energy_above_hull_meV_per_atom": 3}, "notes_on_the_results": {"notes": ["The structure is the supercell's average, in AgInSe2's symmetry, and the atoms lie up to 0.25 Å from its sites. A learned potential took the relaxation's first steps, and DFT finished it."]}, "run_times": {"this_property": ["r²SCAN+rVV10 single point, 5 runs (8 atoms): from 6 s (75 k-points, spin-polarised, light settings) to 20 s (200 k-points) on 4 vCPUs, summing to 59 s.", "r²SCAN+rVV10 relaxation (8 atoms, 75 k-points, 5 steps): 15 s on 4 vCPUs (Intel Xeon 6975P-C).", "r²SCAN+rVV10 single point with band energies, 3 runs (8 atoms, 5×5×5 k-mesh): from 12 s to 35 s (both of those: bands at 3 k-points) on 4 vCPUs, summing to 62 s.", "The learned potential PET-MAD, first guess at the structure, which DFT may not use (8 atoms): 14 s on 4 vCPUs (AMD EPYC).", "r²SCAN+rVV10 single point, 8 runs (8 atoms): from 11 s (200 k-points, light settings) to 24 s (432 k-points) on 4 vCPUs, summing to 2.2 min.", "r²SCAN+rVV10 relaxation, 2 runs: 5 s (8 atoms, 200 k-points, 5 steps) and 1.8 min (96 atoms, 2×2×2 k-mesh, 4 steps) on 16 vCPUs (AMD EPYC).", "r²SCAN+rVV10 relaxation, 2 runs (8 atoms, 75 k-points): 10 s (2 steps) and 14 s (5 steps) on 4 vCPUs (Intel Xeon).", "r²SCAN+rVV10 single point with band energies, 3 runs: from 10 s (8 atoms, 245 k-points, bands at 105 k-points) to 30 s (8 atoms, 245 k-points, bands at 336 k-points) on 16 vCPUs, summing to 57 s.", "r²SCAN+rVV10 single point with band energies, 3 runs (8 atoms): from 8 s (12 k-points, bands at 1 k-point) to 17 s (245 k-points, bands at 3 k-points) on 4 vCPUs, summing to 33 s.", "The learned potential PET-MAD, relaxations of the shaken end members, with the choice of their supercell (96 atoms): 71 s on 4 vCPUs (AMD EPYC).", "HSE06 single point with band energies, 4 runs (8 atoms, bands at 1 k-point): from 9 s to 17 s (both of those: 75 k-points) on 16 vCPUs, summing to 54 s.", "icet and the learned potential PET-MAD, search for a special quasirandom structure, and its relaxation to start DFT from (96 atoms): 50 s on 4 vCPUs (AMD EPYC).", "r²SCAN+rVV10+SOC single point with band energies, 2 runs (8 atoms, 12 k-points, bands at 1 k-point): 20 to 22 s each on 4 vCPUs.", "HSE06 single point with unfolded bands (96 atoms, 1 k-point, bands at 1 k-point): 26 min on 32 vCPUs (Intel Xeon).", "Together these used 16 vCPU-hours.", "Its runs, timed or not, include those on its pure end members."]}}